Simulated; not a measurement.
{"formula": "CoRu", "space_group": "Pmma", "property": "optical response and colour of a metal", "method": {"name": "r²SCAN", "program": "dft", "known_error": "In our tests on 21 metals, its reflectance near 633 nm missed the measured one by 4 percentage points in the median, but by 19 to 28 in copper, TiN and AuAl₂, and in an earlier test by 38 in VN."}, "notes": ["The spectrum is that of independent particles, without local fields or spin–orbit coupling. The free electrons' damping isn't calculated, but taken as 0.1 eV. The transitions between bands are smeared by 0.1 eV, and their lifetimes, which would smooth peaks and dips, are left out.", "A reflectance is a flat surface's at normal incidence, and the colour is that of its mirror reflection in daylight. They and ε are means over polarisations. The film is free-standing and has that mean ε, and the sunlight is AM1.5G. The sphere is far smaller than the wavelength, and a value for a range is a mean over photon energy. The dip is the lowest clear local minimum from 390 to 750 nm, and its place is only rough.", "These are the figures of the magnetic order that is given, and can change much with that order. The plasma energy and colour can be far off if the moments are false.", "The lowest plasmon is taken as the first energy at which ε₁ rises through zero with an ε₂ under 2, or under 5 if that zero is sharp. The strongest peak of energy loss can lie far higher. Over 8 eV ε₁ often grazes zero, so the plasmon can be many eV wide, and another zero could have counted. Its energy hasn't been tested against measurement.", "The remaining notes are on the crystal's structure and ground state.", "r²SCAN puts the magnetic metals Cr, Fe and Co too low in energy beside many of their compounds, so one that has been made can seem unstable, most of all where that element is among its competing phases.", "r²SCAN can give a metal moments that are too large, or that the real one lacks, and can choose the wrong order."], "structure": {"cell": {"a": 4.134, "b": 2.654, "c": 4.422}, "sites": [["Co", "2e", 0.25, 0, 0.1644], ["Ru", "2f", 0.25, 0.5, 0.6747]], "relaxed_in": "r²SCAN", "starting_structure": "an ordered model of a disordered alloy, made by putting other elements into a structure from the Materials Project or the Crystallography Open Database and relaxing it with the learned potential PET-OMat"}, "values": {"unscreened_plasma_energy_of_free_electrons_eV": 5.01, "least_unscreened_plasma_energy_over_polarisations_eV": 4.29, "polarisation_of_plasmon_and_onset": "along b", "lowest_plasmon_eV": 10.36, "interband_onset_eV": null, "reflectance_percent": {"450 nm": 72, "550 nm": 69, "633 nm": 70, "650 nm": 70}, "permittivity_at_633_nm": {"ε1": -11, "ε2": 43}, "dip_in_reflectance": {"wavelength_nm": 550, "reflectance_percent": 69}, "interband_ε2": {"0.5 eV": 128, "0.75 eV": 96, "1 eV": 83, "1.25 eV": 64, "1.5 eV": 57, "2 eV": 42, "3 eV": 24, "5 eV": 7.0}, "plasmonic_quality_−ε1/ε2_at_633_nm": 0.25, "colour_CIELAB": {"L*": 87, "a*": 1, "b*": -2, "C*": 2}, "sunlight_absorbed_by_an_opaque_piece_percent": 27, "daylight_through_a_10_nm_film_percent": 8, "width_of_hyperbolic_range_eV": 0.0, "absorption_of_a_small_sphere_in_water_um2_per_um3": {"400 to 700 nm": 6.8, "700 to 1350 nm": 2.3}, "mean_interband_ε2_from_800_to_2500_nm": 82}, "ground_state": {"method": "r²SCAN", "program": "dft", "energy_above_hull_meV_per_atom": 183, "magnetic_order": "antiferromagnetic"}, "notes_on_the_results": {"notes": ["The free electrons' plasma energy is 5.01 eV (4.7 along a, 5.9 along b and 4.3 along c). The plasmon is given for light polarised along b, where the crystal conducts best. With the transitions between bands, the lowest plasmon lies at 10.36 eV, where that polarisation's ε₁ rises through zero and ε₂, with the free electrons' part, is 1.8.", "For light polarised along b, the ε₂ of the transitions between bands is already over 1 at 0.3 eV, the lowest energy that is looked at, so no onset is given. A clear window, in which it stays under 1 just above the plasmon, is looked for only where the plasmon lies under 5 eV.", "At 633 nm, depending on the polarisation, it reflects 70% along a, 71% along b and 67% along c, a contrast of 4 points.", "The absorption of a small sphere of it in water has no strong, clear peak between 0.5 and 5 eV, but rises to 50 μm² per μm³ by 5 eV. The sphere's plasmon needs ε₁ near −3.5 and a small ε₂.", "From 1.01 eV to 1.24 eV, ε₁ is negative for one polarisation and positive for another, and that is the widest of several such stretches. But to count as hyperbolic it has to be larger in size than ε₂ in both, and no such range is 0.05 eV wide. Within that stretch it comes nearest at 1.12 eV, where ε is −34 + 84i along a, −22 + 68i along b and 3.9 + 67i along c."]}, "run_times": {"this_property": ["r²SCAN single point with independent-particle optics (8 atoms, 2,080 k-points, 72 empty bands, spin-polarised): 52 min on 16 vCPUs (AMD EPYC)."]}}